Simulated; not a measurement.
{"formula": "TcCl3", "space_group": "R-3m", "property": "a calculation that gave no result", "of": {"calculation": "a fit to the energies of spin orders", "settings": {"transition": "Néel"}}, "method": {"name": "a fit to the energies of spin orders, for the crystal as relaxed in r²SCAN+rVV10", "program": "The DFT code for the ground state"}, "notes": ["The remaining notes are on the crystal's structure and ground state.", "Without a U, the gap in r²SCAN+rVV10 of a compound with moments on an open d shell can be several times too narrow.", "r²SCAN+rVV10 can choose the wrong magnetic order, or give one to a crystal that really has none."], "caution": "The crystal's structure or ground state is in some doubt; see the notes after the results.", "structure": {"cell": {"a": 10.191, "c": 19.999}, "sites": [["Tc", "18h", 0.0797, 0.9203, 0.2731], ["Cl", "18h", 0.1051, 0.8949, 0.1632], ["Cl", "18h", 0.1056, 0.8944, 0.3898], ["Cl", "18h", 0.1556, 0.8444, 0.7239]], "relaxed_in": "r²SCAN+rVV10", "starting_structure": "a measured one from the Crystallography Open Database"}, "ground_state": {"method": "r²SCAN+rVV10", "program": "dft", "energy_above_hull_meV_per_atom": 0, "magnetic_order": "antiferromagnetic"}, "notes_on_the_results": {"notes": ["Like atoms have unlike moments in this crystal, so its orders don't differ by their spins' directions alone.", "The remaining notes are on the crystal's structure and ground state.", "In its magnetic order, a distortion strains the crystal by up to 0.4% and shifts atoms by up to 0.04 Å, which is averaged out in the structure that is given."]}}